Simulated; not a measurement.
{"formula": "Rb2HgPdF6", "space_group": "Fm-3m", "property": "band gap", "method": {"name": "HSE06, without phonons or spin–orbit coupling", "program": "dft", "known_error": "In our one test on a magnet of a 4d or 5d metal HSE06's gap was about 2 eV wider than the measured one, and in 44 magnetic insulators of 3d metals it missed by 0.7 eV on average."}, "notes": ["Whether the gap is direct is judged in the zone of the magnetic cell, which is twice as large as the crystal's primitive cell and folds its bands.", "Spin–orbit coupling, which is left out, may change this gap.", "The remaining notes are on the crystal's structure and ground state.", "r²SCAN can choose the wrong magnetic order, or give one to a crystal that really has none."], "caution": "The crystal's structure or ground state is in some doubt; see the notes after the results.", "structure": {"cell": {"a": 8.848}, "sites": [["Rb", "8c", 0.25, 0.25, 0.25], ["Hg", "4a", 0, 0, 0], ["Pd", "4b", 0.5, 0.5, 0.5], ["F", "24e", 0.257, 0, 0]], "relaxed_in": "r²SCAN", "starting_structure": "a calculated one from the Materials Project"}, "values": {"band_gap_eV": 2.4, "gap_type": "indirect", "least_direct_gap_eV": 2.72, "band_gap_with_spin_orbit_eV": null}, "ground_state": {"method": "r²SCAN", "program": "dft", "energy_above_hull_meV_per_atom": 18, "band_gap_eV": 0.87, "band_gap_with_spin_orbit_eV": 0.83, "magnetic_order": "antiferromagnetic"}, "notes_on_the_results": {"notes": ["HSE06 with spin–orbit coupling isn't set up here for magnets. The change that the coupling makes in r²SCAN would leave a gap of 2.36 eV, but what it does to this partly filled shell there needn't hold in HSE06.", "The remaining notes are on the crystal's structure and ground state.", "In its magnetic order, a distortion strains the crystal by up to 0.4%, which is averaged out in the structure that is given."]}, "run_times": {"this_property": ["HSE06 single point with band energies (20 atoms, 32 k-points, bands at 1 k-point, spin-polarised): 44 s on 16 vCPUs (Intel Xeon)."]}}